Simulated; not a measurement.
{"formula": "AlN", "space_group": "P6_3mc", "property": "the elastic constants, and the bulk, shear and Young's moduli", "method": {"name": "small strains, starting from the crystal as relaxed in optB86b-vdW", "program": "VASP 6.6.1", "run_in": "optB86b-vdW", "as_run": ["VASP strained the relaxed crystal, in optB86b-vdW."], "in_general": "The cell is strained slightly along each independent direction, its atoms are relaxed, and the elastic constants are read from the stresses, in the ground state's own method and magnetic order. The moduli are Hill's means for a dense polycrystal at 0 K. They say how a perfect crystal gives at first, and nothing of when it yields or breaks. Our DFT code, VASP or ABINIT gives the forces and stresses, and our own scripts fit the constants to them. Outside our DFT code they also relax the atoms, and they correct VASP's stress for its cutoff."}, "notes": ["VASP strained the relaxed crystal, in optB86b-vdW."], "structure": {"cell": {"a": 3.121, "c": 5.004}, "sites": [["Al", "2b", "1/3", "2/3", 0], ["N", "2b", "1/3", "2/3", 0.3815]], "relaxed_in": "optB86b-vdW", "starting_structure": "a measured one from the Crystallography Open Database"}, "values": {"bulk_modulus_in_GPa": 198, "shear_modulus_in_GPa": 122, "Young's_modulus_in_GPa": 303}, "notes_on_the_results": {"notes": ["Elastic constants in GPa (atoms relaxed under strains of about 1%, x along a and y in the plane of a and b): C₁₁ = 381, C₁₂ = 133, C₁₃ = 101, C₃₃ = 360, C₄₄ = 112.", "A polycrystal, by Hill's mean: bulk modulus 198 GPa, shear modulus 122 GPa, Young's modulus 303 GPa, Poisson's ratio 0.25."]}, "run_times": {"this_calculation": ["The learned potential PET-OMat, finite-difference Hessian to precondition DFT's relaxation, 4 runs (4 atoms): 9 to 13 s each on 4 vCPUs (AMD EPYC), summing to 43 s.", "VASP, optB86b-vdW relaxation in a fixed cell for the elastic constants, 4 runs (4 atoms, 486 k-points): from 24 s (2 steps) to 36 s (3 steps) on 16 vCPUs, summing to 2.0 min.", "Together these used 35 vCPU-minutes."]}}